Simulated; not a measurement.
{"formula": "Sc6ZrIn5", "space_group": "Immm", "property": "relaxed structure and formation energy", "method": {"name": "r²SCAN", "program": "dft", "known_error": "On alloys and other crystals with few anions or none in our tests, it missed measured formation enthalpies by 0.05 eV per atom and volumes by 1.5% on average. Its competing phases and elements may have used any of our builds. Put on one zero, their energies agreed within 0.13 meV per atom in nine of ten, but about one magnetic run in fifty ended in another state."}, "notes": ["A learned potential took the relaxation's first steps, and DFT finished it. No distortion of lower symmetry was looked for, except any that an order of spins or orbitals brings, so the crystal may be unstable against one.", "The hull is built from a list of measured and predicted phases of these elements, in the same method. Most of those were relaxed by a learned potential and then loosely by DFT, which in a few left the potential's cell as it was.", "In our tests the cohesive energies of 22 transition metals missed by 0.4 eV per atom on average, and a compound carries its elements' errors in proportion.", "The states at the Fermi level are averaged over about 0.1 eV.", "A label such as Sc1 counts that element's sites, in the structure's order.", "The formation energy is relative to hcp Sc (ferromagnetic in r²SCAN, unlike the real metal; the moments lower that metal by about 40 meV per Sc atom), ω-Zr (lower in r²SCAN than its usual form) and tetragonal In.", "Our list of phases has no other structure of this formula, so none was compared.", "r²SCAN can give a metal moments that are too large, or that the real one lacks, and can choose the wrong order."], "values": {"formation_energy_eV_per_atom": -0.452, "energy_above_hull_meV_per_atom": 51, "cohesive_energy_eV_per_atom": 3.94, "band_gap_eV": 0.0, "states_at_fermi_level_per_eV_per_atom": 0.76, "unenhanced_sommerfeld_coefficient_mJ_per_K2_per_mol_of_atoms": 1.79, "density_g_per_cm3": 5.71, "volume_Å3_per_atom": 22.66, "magnetic_order": "ferromagnetic", "kind_of_order_is_decided_in_this_method": true, "net_moment_μB_per_formula_unit": 2.59, "dimensions_of_bonding": 3, "is_polar": false, "nearest_neighbours_Å": {"Sc–In": 3.05, "Sc–Zr": 3.17}, "neighbours": {"Sc1": "6 In (2 at 3.05, 2 at 3.08 and 2 at 3.13 Å), 2 Zr at 3.17 Å and 4 Sc at 3.33 Å [cuboctahedron]", "Sc2": "7 In at 3.08 to 3.22 Å, 1 Zr at 3.19 Å and 4 Sc (2 at 3.27 and 2 at 3.33 Å) [cuboctahedron]", "Zr": "8 Sc (4 at 3.17 and 4 at 3.19 Å) and 4 In at 3.19 Å [cuboctahedron]", "In1": "8 Sc (4 at 3.05 and 4 at 3.14 Å) and 4 In at 3.35 Å [cuboctahedron]", "In2": "8 Sc (2 at 3.08, 4 at 3.14 and 2 at 3.22 Å), 2 Zr at 3.19 Å and 2 In at 3.38 Å [cuboctahedron]", "In3": "8 Sc (4 at 3.08, 2 at 3.10 and 2 at 3.13 Å) and 4 In (2 at 3.35 and 2 at 3.38 Å) [cuboctahedron]"}, "lowest_mixture_of_other_formulas": [{"formula": "ScIn", "space_group": "P4/mmm", "share_of_atoms": 0.524, "formation_energy_eV_per_atom": -0.556, "structure_is_from": "the Materials Project"}, {"formula": "Sc5ZrIn3", "space_group": "P6_3/mcm", "share_of_atoms": 0.429, "formation_energy_eV_per_atom": -0.462, "structure_is_from": "Alexandria"}, {"formula": "Zr3In", "space_group": "Pm-3m", "share_of_atoms": 0.048, "formation_energy_eV_per_atom": -0.298, "structure_is_from": "the Materials Project"}], "energy_above_that_mixture_meV_per_atom": 51}, "structure": {"cell": {"a": 4.631, "b": 8.293, "c": 14.157}, "sites": [["Sc", "4g", 0, 0.2605, 0], ["Sc", "8l", 0, 0.2453, 0.3314], ["Zr", "2b", 0, 0.5, 0.5], ["In", "2c", 0.5, 0.5, 0], ["In", "4i", 0, 0, 0.1547], ["In", "4j", 0.5, 0, 0.3289]], "relaxed_in": "r²SCAN", "before_relaxation": {"source": "a calculated one from the Alexandria database", "space_group": "Immm", "cell": {"a": 4.651, "b": 8.306, "c": 14.126}, "sites": [["Sc", "4g", 0, 0.2592, 0], ["Sc", "8l", 0, 0.2468, 0.3334], ["Zr", "2b", 0, 0.5, 0.5], ["In", "2c", 0.5, 0.5, 0], ["In", "4i", 0, 0, 0.1561], ["In", "4j", 0.5, 0, 0.3285]]}}, "run_times": {"relaxation_and_ground_state": ["The learned potential PET-MAD, first guess at the structure, which DFT may not use (12 atoms): 16 s on 4 vCPUs (AMD EPYC).", "r²SCAN single point, 15 runs (12 atoms): from 14 s (135 k-points, light settings) to 90 s (135 k-points, spin-polarised, light settings) on 4 vCPUs (AMD EPYC), summing to 13 min.", "r²SCAN single point, 23 runs: from 9 s (12 atoms, 324 k-points) to 39 s (12 atoms, 135 k-points, spin-polarised, light settings) on 16 vCPUs, summing to 9.5 min.", "r²SCAN relaxation, 4 runs: from 12 s (12 atoms, 135 k-points, 5 steps) to 67 s (24 atoms, 72 k-points, spin-polarised, 5 steps) on 16 vCPUs (AMD EPYC), summing to 2.7 min.", "r²SCAN single point with band energies (12 atoms, 324 k-points, bands at 135 k-points, spin-polarised): 45 s on 16 vCPUs (AMD EPYC).", "Together these used 4.3 vCPU-hours."]}}